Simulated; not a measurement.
{"formula": "LaPTe", "space_group": "Pnma", "property": "optical response and colour of a metal", "method": {"name": "r²SCAN+rVV10", "program": "dft", "known_error": "In our tests on 21 metals, its reflectance near 633 nm missed the measured one by 4 percentage points in the median, but by 19 to 28 in copper, TiN and AuAl₂, and in an earlier test by 38 in VN."}, "notes": ["The spectrum is that of independent particles, without local fields or spin–orbit coupling. The free electrons' damping isn't calculated, but taken as 0.1 eV. The transitions between bands are smeared by 0.1 eV, and their lifetimes, which would smooth peaks and dips, are left out.", "A reflectance is a flat surface's at normal incidence, and the colour is that of its mirror reflection in daylight. They and ε are means over polarisations. The film is free-standing and has that mean ε, and the sunlight is AM1.5G. The sphere is far smaller than the wavelength, and a value for a range is a mean over photon energy.", "r²SCAN+rVV10 misplaces the f levels of La, so the transitions from or to them are unreliable."], "caution": "Some of these results are doubtful; see the notes after them.", "structure": {"cell": {"a": 7.885, "b": 4.063, "c": 10.223}, "sites": [["La", "4c", 0.2277, 0.25, 0.1548], ["P", "4c", 0.0762, 0.25, 0.4643], ["Te", "4c", 0.0905, 0.25, 0.8506]], "relaxed_in": "r²SCAN+rVV10", "starting_structure": "a calculated one from the Alexandria database"}, "values": {"unscreened_plasma_energy_of_free_electrons_eV": null, "polarisation_of_plasmon_and_onset": "none, as they are those of the mean ε", "lowest_plasmon_eV": null, "interband_onset_eV": null, "reflectance_percent": {"450 nm": 43, "550 nm": 38, "633 nm": 38, "650 nm": 38}, "permittivity_at_633_nm": {"ε1": 15, "ε2": 8.3}, "interband_ε2": {"0.5 eV": 9.7, "0.75 eV": 4.0, "1 eV": 5.1, "1.25 eV": 4.1, "1.5 eV": 4.3, "2 eV": 8.5, "3 eV": 13, "5 eV": 11}, "colour_CIELAB": {"L*": 68, "a*": 1, "b*": -5, "C*": 5}, "sunlight_absorbed_by_an_opaque_piece_percent": 63, "daylight_through_a_10_nm_film_percent": 37, "width_of_hyperbolic_range_eV": 0.0, "absorption_of_a_small_sphere_in_water_um2_per_um3": {"400 to 700 nm": 6.2, "700 to 1350 nm": 2.1}, "mean_interband_ε2_from_800_to_2500_nm": 4.9}, "ground_state": {"method": "r²SCAN+rVV10", "program": "dft", "energy_above_hull_meV_per_atom": 55, "magnetic_order": "none"}, "notes_on_the_results": {"notes": ["In this method it is a semimetal, whose few free carriers depend on how the Fermi level is smeared. Their plasma energy comes out about 0.4 eV (0.5 along a, 0.5 along b and 0.3 along c), which is too rough to count as a value, and the plasmon gets none either.", "Up to 8 eV, the mean ε₂ of the transitions between bands has a local peak of 15 at 3.6 eV. It is already over 1 at 0.3 eV, the lowest energy that is looked at, so no onset is given.", "At 633 nm, by axis, ε is 15 + 5.1i along a, 20 + 15i along b and 11 + 4.8i along c. Depending on the polarisation, it reflects 36% along a, 47% along b and 32% along c, a contrast of 15 points.", "The absorption of a small sphere of it in water has no strong, clear peak between 0.5 and 5 eV, but rises to 46 μm² per μm³ by 5 eV. The sphere's plasmon needs ε₁ near −3.5 and a small ε₂.", "From 4.17 eV to 5.48 eV, ε₁ is negative for one polarisation and positive for another. But to count as hyperbolic it has to be larger in size than ε₂ in both, and no such range is 0.05 eV wide. Within that stretch it comes nearest at 4.52 eV, where ε is 0.28 + 13i along a, −1.7 + 11i along b and 2.4 + 12i along c.", "The remaining notes are on the crystal's structure and ground state.", "Another structure of this formula, one built by analogy with a form of LaPS, in space group Pnma too but with its atoms arranged differently, lies 39 meV per atom below the crystal.", "The ground state's bands, in r²SCAN+rVV10, touch or overlap only slightly, and that functional can close a real gap."]}, "run_times": {"this_property": ["r²SCAN+rVV10 single point with independent-particle optics (12 atoms, 120 k-points, 60-point k-mesh for the optics, 202 bands, k·p interpolation between the k-points): 2.0 min on 4 vCPUs (AMD EPYC)."]}}